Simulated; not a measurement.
{"formula": "AgPbH2Cl8", "space_group": "P-1", "property": "band gap", "method": {"name": "HSE06, without phonons or spin–orbit coupling, but for the values that name the coupling", "program": "dft", "known_error": "We have no test on such magnets, and in our tests on 44 magnetic insulators of 3d metals HSE06 missed the measured gap by 0.7 eV on average."}, "notes": ["Whether the gap is direct is judged in the zone of the magnetic cell, which is twice as large as the crystal's primitive cell and folds its bands.", "That is with the moments along c, and is only an estimate, since a magnet's band edges may be other states in the two methods.", "The remaining notes are on the crystal's structure and ground state.", "r²SCAN+rVV10 can choose the wrong magnetic order, or give one to a crystal that really has none."], "structure": {"cell": {"a": 6.092, "b": 6.516, "c": 7.32, "alpha": 88.87, "beta": 89.3, "gamma": 85.31}, "sites": [["Ag", "1a", 0, 0, 0], ["Pb", "1b", 0, 0, 0.5], ["H", "2i", 0.2651, 0.3413, 0.1828], ["Cl", "2i", 0.235, 0.8255, 0.2412], ["Cl", "2i", 0.2369, 0.8299, 0.7604], ["Cl", "2i", 0.2394, 0.2929, 0.4899], ["Cl", "2i", 0.2732, 0.3417, 0.0047]], "relaxed_in": "r²SCAN+rVV10", "starting_structure": "a calculated one from the Alexandria database"}, "values": {"band_gap_eV": 1.69, "gap_type": "indirect, but nearly direct", "least_direct_gap_eV": 1.71, "band_gap_with_spin_orbit_eV": 1.69, "sizes_of_the_largest_moments_within_atomic_spheres_μB": {"Ag": 0.42, "Cl": 0.12}}, "ground_state": {"method": "r²SCAN+rVV10", "program": "dft", "energy_above_hull_meV_per_atom": 46, "band_gap_eV": 0.69, "band_gap_with_spin_orbit_eV": 0.69, "magnetic_order": "antiferromagnetic"}, "notes_on_the_results": {"notes": ["Spin–orbit coupling doesn't change the gap in r²SCAN+rVV10 on this structure, and so is taken not to change HSE06's.", "The coupling changes the ground state's gap by at most a third, and on average narrows its direct gaps by under a third of the least one, so the bands are taken not to be inverted by it."]}, "run_times": {"this_property": ["HSE06 single point with band energies (24 atoms, 3×3×3 k-mesh, bands at 13 k-points, spin-polarised): 92 s on 32 vCPUs (Intel Xeon)."]}}